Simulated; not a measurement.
{"formula": "CdGa4As4S", "space_group": "R3m", "property": "point defect", "of": {"defect": "Ce on Cd's site"}, "method": {"name": "r²SCAN supercell at one k-point, searched from several starting structures in PBEsol, corrected for its size, and set against HSE06's band edges", "program": "VASP 6.6.1, with our DFT code for the band edges and the permittivity, and pydefect 0.10.1 for the correction", "known_error": "Levels of a 4f shell weren't checked against measurement, but in r²SCAN Eu's lay 1.1 and 2.9 eV nearer the valence band, in two crystals, than an empirical model of spectra puts them; formation energies were 0.5 eV off for Schottky and Frenkel pairs, nearly all in halides, and a like calculation of neutral oxygen vacancies was 0.8 eV off."}, "notes": ["Charges from +2 to 0 were calculated, in a supercell of 70 atoms whose images lie 10.6 Å apart. There, at one mean-value k-point, away from Γ, VASP relaxed eight defect structures with PBEsol, and then, with r²SCAN, the best at each charge that the defect held. A relaxation stops, often at its first step in the second functional, once it is predicted to gain under 4 meV more in the first or 8 meV in the second, and that gain is counted. One that runs out of steps may have up to 50 meV left. The size correction (after Kumagai and Oba) uses a static permittivity of 12.7 to 13.0 by axis.", "Where Ce has a partly filled d or f shell, its levels are less sure, since r²SCAN misplaces such a shell. Spin–orbit coupling is left out, though it is strong in the f shell of Ce.", "Only the nearest neighbours are listed, so longer bonds may be left out."], "caution": "Some of these results are doubtful; see the notes after them.", "structure": {"cell": {"a": 4.02, "c": 49.762}, "sites": [["Cd", "3a", 0, 0, 0], ["Ga", "3a", 0, 0, 0.1997], ["Ga", "3a", 0, 0, 0.4016], ["Ga", "3a", 0, 0, 0.5984], ["Ga", "3a", 0, 0, 0.8006], ["As", "3a", 0, 0, 0.0521], ["As", "3a", 0, 0, 0.2492], ["As", "3a", 0, 0, 0.4512], ["As", "3a", 0, 0, 0.8502], ["S", "3a", 0, 0, 0.6447]], "relaxed_in": "r²SCAN", "starting_structure": "a calculated one from the Materials Project"}, "values": {"host_band_gap_eV": 1.24, "stable_charges": [1, 0], "further_charges_may_be_stable": true, "transition_levels": [{"charges": "+1/0", "above_valence_band_eV": null, "below_conduction_band_eV": null}], "formation_energy_with_fermi_level_at_valence_band_top_eV": {"+2": 1.94, "+1": 1.37, "0": null}, "formation_energy_with_fermi_level_in_mid_gap_eV": 1.99, "growth_for_these_energies": {"favours_the_defect": "most", "chemical_potentials_from_elements_at_0_K_eV": {"Ce": -3.63, "Cd": 0.0}, "in_equilibrium_with": ["the phases into which the crystal would decompose, in its place", "elemental Cd", "solid GaAs from the Materials Project", "solid Ce₂S₃ from the Materials Project"]}, "unpaired_electrons": {"+1": 1}}, "ground_state": {"method": "r²SCAN", "program": "our DFT code", "energy_above_hull_meV_per_atom": 7, "magnetic_order": "none"}, "notes_on_the_results": {"notes": ["Aligned by the mean electrostatic potential, HSE06's valence-band top lies 0.17 eV below r²SCAN's, and its conduction-band bottom 0.22 eV above r²SCAN's, whose gap is 0.85 eV with the supercell's settings. Unless it is said below, a deep level stays put while those edges move, so its depth changes by that edge's shift.", "The level (+1/0) isn't given: a further electron may well be held like the one before it, but this method can't show how deeply. It isn't known whether the defect can turn negative.", "At a charge of +1, with one unpaired electron and 96% of the atoms' spin on one Ce, it has 3 S at 2.72 Å and 1 As at 2.86 Å, where Cd had 3 S at 2.56 Å and 1 As at 2.59 Å.", "These energies put the crystal 7 meV per atom above its competing phases of other formulas, which is within the functional's error, so it is taken as level with them, which narrows the chemical potentials' range or fixes them.", "These numbers aren't settled, and are only for information. With the Fermi level at the valence-band top, the formation energy came out at 2.60 eV or less at a charge of 0. A bound isn't a run's energy, but that of the next charge with a weakly bound carrier added.", "The remaining notes are on the crystal's structure and ground state.", "At its size, the gap in r²SCAN is typically 20 to 40% too narrow, by our tests, and can be under half the real one."]}, "run_times": {"this_property": ["Our DFT code, r²SCAN single point (10 atoms, 49 k-points): 11 s on 4 vCPUs (AMD EPYC).", "Our DFT code, HSE06 single point (10 atoms, 100 k-points): 47 min on 16 vCPUs (AMD EPYC).", "Our DFT code, r²SCAN single point with band energies (10 atoms, 100 k-points, bands at 4 k-points): 13 s on 4 vCPUs (AMD EPYC).", "Our DFT code, r²SCAN DFPT Γ-point phonons, permittivity and Born charges with their ground state (10 atoms, 121 k-points, 484-point k-mesh for the density and further k-points of its own for the field's response): 3.7 min on 16 vCPUs (AMD EPYC).", "pydefect, finite-size charge corrections, 5 runs: 2 to 3 s each on 4 vCPUs, summing to 12 s.", "Its runs, timed or not, include those on the perfect crystal, and any on an element, but not those behind its hull of competing phases."]}}